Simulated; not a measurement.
{"formula": "Ca2FePt3Si4", "space_group": "P-4m2", "property": "plasma frequency and Fermi velocity", "method": {"name": "r²SCAN", "program": "The DFT code and BoltzTraP2 26.3.1", "known_error": "In our tests on 28 metals, its plasma frequencies missed the measured ones by 13% in the median and were mostly too high, most of all in the magnets Fe and FeSn, at 1.7 and 2.6 times the measured."}, "notes": ["BoltzTraP2 interpolated the bands from 1008 irreducible k-points. The sums over the Fermi surface are at 300 K, without spin–orbit coupling. The plasma frequency is Drude's, unscreened. All electrons are taken to have one mean free path λ, which isn't calculated. Correlations that make electrons heavier are left out.", "These are the figures of the magnetic order that is given, and can change much with that order.", "The remaining notes are on the crystal's structure and ground state.", "r²SCAN puts the magnetic metals Cr, Fe and Co too low in energy beside many of their compounds, so one that has been made can seem unstable, most of all where that element is among its competing phases.", "r²SCAN can give a metal moments that are too large, or that the real one lacks, and can choose the wrong order."], "structure": {"cell": {"a": 4.126, "c": 10.039}, "sites": [["Ca", "2g", 0, 0.5, 0.2493], ["Fe", "1a", 0, 0, 0], ["Pt", "1b", 0.5, 0.5, 0], ["Pt", "2g", 0, 0.5, 0.6274], ["Si", "1c", 0.5, 0.5, 0.5], ["Si", "1d", 0, 0, 0.5], ["Si", "2g", 0, 0.5, 0.8722]], "relaxed_in": "r²SCAN", "starting_structure": "a calculated one from the Alexandria database"}, "values": {"plasma_frequency_eV": 2.27, "rms_fermi_velocity_1e5_m_per_s": 3.0, "resistivity_times_mean_free_path_1e-16_ohm_m2": 31.5, "lowest_plasma_frequency_eV": 1.38, "highest_plasma_frequency_eV": 2.61, "resistivity_times_mean_free_path_along_best_axis_1e-16_ohm_m2": 24.7, "resistivity_times_mean_free_path_along_worst_axis_1e-16_ohm_m2": 70.4}, "ground_state": {"method": "r²SCAN", "program": "dft", "energy_above_hull_meV_per_atom": 19, "magnetic_order": "antiferromagnetic"}, "notes_on_the_results": {"notes": ["The plasma frequency is 2.61 eV in the ab plane and 1.38 along c, with a root mean square of 2.27. On their own k-mesh, these sums have 0.38 states per eV and atom at the Fermi level.", "The resistivity times λ is 24.7 × 10⁻¹⁶ Ω m² in the ab plane and 70.4 along c, with a harmonic mean of 31.5."]}, "run_times": {"this_property": ["r²SCAN single point with band energies, 11 runs (20 atoms, 288 k-points, spin-polarised): from 41 s (bands at 32 k-points) to 4.0 min (bands at 320 k-points) on 16 vCPUs (AMD EPYC), summing to 25 min.", "BoltzTraP2, band interpolation and Boltzmann transport, 5 runs (20 atoms, 18 bands): from 4 s (32 irreducible k-points) to 15 s (1,008 irreducible k-points) on 4 vCPUs (AMD EPYC), summing to 32 s.", "Together these used 6.7 vCPU-hours."]}}